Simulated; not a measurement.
{"title": "Selective deposition: a molecule's loss from a full layer of SiMe₂(C₂H₄CF₃)(NMe₂) [(dimethylamino)dimethyl(3,3,3-trifluoropropyl)silane] on amorphous Al₂O₃ with 7.2 OH per nm², by heat", "notation": "A star marks what is bound to the surface. Where an atom or a bond is called the face's, it may be the layer's.", "scope": "Only a few sorts of loss were searched, and “the by-product” is whatever leaves the layer. The molecule's going back as it came isn't among them. A step that takes a proton of the face's was tried only for a molecule with one nearby. No other isomer of what leaves was searched.", "series": [{"series": "Selective deposition: a molecule's loss from a layer of SiMe₂(C₂H₄CF₃)(NMe₂) [(dimethylamino)dimethyl(3,3,3-trifluoropropyl)silane] on each surface, by heat", "what_changes": "the surface"}, {"series": "Selective deposition: a molecule's loss from a layer of each inhibitor on amorphous Al₂O₃ with 7.2 OH per nm², by heat", "what_changes": "the inhibitor"}], "method": {"slab": "The slab was cut from a glass that the learned potential PET-MAD-S 1.6 quenched from the melt, and that r²SCAN+rVV10 relaxed to zero stress. Its lower part is held, and carries three split water molecules. That potential placed the water, and annealed the slab, and r²SCAN+rVV10 then chose among several forms. It carries a layer of SiC₅H₁₀F₃ from SiMe₂(C₂H₄CF₃)(NMe₂), held by Si–O and F–Al bonds, in place of some of the face's H (SiMe₂(C₂H₄CF₃)(NMe₂) + H* → SiC₅H₁₀F₃* + C₂H₇N), with 2 in the cell, or 1.8 per nm². Learned potentials proposed that packing, and it's full by our own criterion. For each sort of loss up to three molecules were tried, from the half that the potential finds better held (or the nearest pairs, for a disulfide), and the easiest is given. A weaker one may go sooner, and the last ones later. For this record DFT relaxed all but the 52 held atoms of the slab's 147 (Al₃₆Si₂C₁₀H₃₂O₆₁F₆), in a periodic cell of 10.36 by 10.70 Å at 90° (1.11 nm²) that is 30 Å high.", "dft": "Plane-wave PAW DFT, with a cutoff of 570 eV (around which the plane waves fade out), the Γ point alone, Gaussian smearing of 0.01 eV and a dipole correction. Each gas is one molecule in a box, at the same cutoff. Structures were converged on r²SCAN+rVV10's own forces, to 0.03 eV/Å unless a doubt says otherwise, by our optimiser, in which a learned potential only chooses the next point. Each energy is then a single point with a search for lower electronic states, magnetic ones included. The values in HSE06-D3(BJ), optB88-vdW, rev-vdW-DF2 and ωB97M-V are such single points on r²SCAN+rVV10's structures, and not those methods' own minima or saddles.", "search_for_reactions": "The sorts of reaction were chosen by rule, from the molecule's groups and the face's sites. Each was searched with the potential PET-MAD (PET-MAD-S 1.6, learned from r²SCAN without spin), with D3(BJ) added, from many conformers at a few sites of each kind, by climbing from half-made bonds and by driving them. DFT followed the likeliest paths of the likeliest sorts, going by their tops and by how firmly their products are held. A product is its own path's, and a lower one may lie at another site. A saddle has a negative curvature in DFT, and was followed down on both sides. No barrier was searched for between the layer and a path's own start. A lower path, or another reaction altogether, may exist.", "warnings": "The optimiser's points go through the program's interface for dynamics, which can warn of a trajectory's energy whenever the search jumps to an unrelated structure. A real change of electronic state at a given structure shows against its single point, and is then listed as a doubt.", "states": "All of these are r²SCAN+rVV10's, unless a key names another method. An atom's number is its place in the cell, and a bonded neighbour is any atom within about 1.3 times the sum of the covalent radii, which at a saddle can be a mere contact. Energies count from the surface before the step, with any arriving gas far away. An imaginary wavenumber is from DFT's curvature along a direction that the optimiser's model gave, so its size is a lower limit. A slab's gap and edges are those of the whole thin slab at its k-points, surface states and underside included, so they aren't the material's own. Where a molecule has no bound empty level, its LUMO is a state of its box. The dipole is the whole cell's, and is positive where its positive end is on top. Lists of vibrations hold the other atoms still, and so can give a smaller imaginary one. Positions are those of the molecule and the atoms that hold it, with the vacuum along +z."}, "known_errors": ["This method's transition states missed our check against measurements: r²SCAN+rVV10 put 18 of 19, mostly of small molecules on silicon and metals, lower against the gas than experiments do, and was off by 0.38 eV on average (76% of their mean size, or 3.7 decades in a rate at 250 °C), and rev-vdW-DF2 by 0.30 eV (59%). A second check judged r²SCAN+rVV10's mean errors by pass marks that we fixed beforehand. Its measurements are mostly of small molecules, and its desorptions mostly of weakly bound ones, near 200 K. The 55 free-energy barriers to desorption from metals were 22% off, mostly too high, which passes, but is no better than guessing one value for all (rev-vdW-DF2 was 30% off, mostly too low, and misses). Without Au and Ag r²SCAN+rVV10's error is 32%, which would miss. The 31 on bare oxides and graphite were 18% off, which passes (rev-vdW-DF2 was 29% off, and misses). The 20 prefactors of desorption were 1.5 decades off, mostly too high, which only just passes, but is no better than guessing one value for all. The 16 free-energy barriers to a first reaction on metals were 26% off, mostly too low, which misses (rev-vdW-DF2 was 26% off, mostly too low, and misses). The 14 free-energy barriers to a layer's decomposition on metals were 51% off, mostly too high, which misses, and is no better than guessing one value for all (rev-vdW-DF2 was 50% off, and misses). The worst was four times too high, in a perfect layer that left its fragments no free site, and 3 more layers gave no value. The 10 chances that a precursor reacts at a collision were 4.2 decades off, too high in 8, which misses, and is no better than guessing one value for all (rev-vdW-DF2 was 4.0 decades off, too high in 8, and misses). About half of those references are our estimates from the dose that saturates a face, whereas the calculation is for its best site. The 12 chances that H₂ or CH₄ reacts at a collision with a metal were 1.6 decades off, too high in 12, which passes (rev-vdW-DF2 was 1.0 decades off, too high in 10, and passes). The 43 full layers' densities were 27% off, which misses. On metals the outcome was right for 42 of 43 molecules that react on heating, and 18 of 27 that leave whole, which misses. Another 5 of its slowest cases hadn't ended. No rate was checked for a precursor of Mo, Ru or Hf, on a native oxide, or for any precursor on a layer.", "Outside the rates, energies are electronic ones, extrapolated to no smearing, with no zero-point, thermal or entropy terms and no spin–orbit coupling. They hold for this slab and coverage, and the slab's size wasn't varied for this case.", "The layer is one small, perfect patch, and its neighbours' rearranging adds noise to every energy. A molecule beside a gap, a step or an earlier loss may go much sooner. One that has made further bonds to the face or to its neighbours, which this layer leaves out, may go much later.", "These are calculated steps on ideal slabs, and no forecast of whether or where a film grows, even where the methods agree. A rule that we built on such steps called 22 of 50 published cases of selective deposition rightly (44%), where always saying “no selectivity” gets 25.", "The Al₂O₃ slab isn't in its lowest form. The values here count from the slab as it was prepared, unless they say otherwise."], "doubts": ["This is one patch of 1.1 nm² of one glass, whose sites differ from each other and from other patches'."], "reactions": [{"sort": "leaving with a proton of the face's", "equation": "C₅H₁₀F₃OSi* + H* → C₅H₁₁F₃OSi", "reacting_bonds": {"where_the_path's_search_began": "with the proton of an OH bonded to two Al, for the first molecule that was tried", "bonds_to_form": ["H101–O106"], "bonds_to_break": ["O100–H101"], "bonds_free_to_break_or_stay": ["O106–Al75"]}, "outcome": "One saddle was found on the path.", "values": [{"quantity": "energy of the highest saddle, from the surface before it", "eV": {"r²SCAN+rVV10": 1.31, "HSE06-D3(BJ)": 1.31, "optB88-vdW": 1.29, "rev-vdW-DF2": 1.22, "ωB97M-V": 1.4}, "agreement": "The slab's 5 methods with dispersion agree on the sign, and span 0.18 eV, or 14% of r²SCAN+rVV10's value."}, {"quantity": "reaction energy with all the products on the surface, from the surface before it", "eV": {"r²SCAN+rVV10": 1.27, "HSE06-D3(BJ)": 1.26, "optB88-vdW": 1.24, "rev-vdW-DF2": 1.2, "ωB97M-V": 1.27}, "agreement": "The slab's 5 methods with dispersion agree on the sign, and span 0.07 eV, or 6% of r²SCAN+rVV10's value."}, {"quantity": "reaction energy with the by-product in the gas, from the surface before it", "eV": {"r²SCAN+rVV10": 2.58, "HSE06-D3(BJ)": 2.5, "optB88-vdW": 2.81, "rev-vdW-DF2": 2.45, "ωB97M-V": 2.64}, "agreement": "The slab's 5 methods with dispersion agree on the sign, and span 0.36 eV, or 14% of r²SCAN+rVV10's value."}, {"quantity": "desorption energy of the by-product, which includes the surface's relaxation afterwards, with no barrier searched for", "eV": {"r²SCAN+rVV10": 1.3, "HSE06-D3(BJ)": 1.24, "optB88-vdW": 1.57, "rev-vdW-DF2": 1.25, "ωB97M-V": 1.36}, "agreement": "The slab's 5 methods with dispersion agree on the sign, and span 0.33 eV, or 25% of r²SCAN+rVV10's value."}], "states": [{"state": "the path's start", "is": "a minimum", "energy_eV": 0.01, "lengths_Å": {"H101–O106": 3.23, "O100–H101": 0.96, "O106–Al75": 1.71}}, {"state": "the saddle", "is": "a saddle", "energy_eV": 1.31, "lengths_Å": {"H101–O106": 1.09, "O100–H101": 1.47, "O106–Al75": 1.88}, "angles_deg": {"O100–H101–O106": 135, "Al75–O106–H101": 75}, "imaginary_wavenumber_per_cm": 416, "bonded_neighbours_Å": {"Al75": "O90 1.77, O100 1.82, O77 1.83, O106 1.88, O79 2.15, H101 1.92", "O100": "Al84 1.77, Al75 1.82", "H101": "O106 1.09, Al75 1.92", "O106": "H101 1.09, Si110 1.68, Al75 1.88"}, "bader_charges_e": {"Al75": 2.58, "O100": -1.61, "H101": 0.62, "O106": -1.58}, "gap_eV": {"r²SCAN+rVV10": 4.63, "HSE06-D3(BJ)": 5.62}, "dipole_e_Å": -0.06}, {"state": "the path's end", "is": "a minimum", "energy_eV": 1.27, "lengths_Å": {"H101–O106": 0.99, "O100–H101": 1.93, "O106–Al75": 1.92}, "bonded_neighbours_Å": {"Al75": "O100 1.76, O90 1.77, O77 1.84, O106 1.92, O79 2.28", "O100": "Al84 1.75, Al75 1.76", "H101": "O106 0.99", "O106": "H101 0.99, Si110 1.71, Al75 1.92"}, "bader_charges_e": {"Al75": 2.58, "O100": -1.67, "H101": 0.64, "O106": -1.53}, "gap_eV": {"r²SCAN+rVV10": 4.62, "HSE06-D3(BJ)": 5.69}, "dipole_e_Å": 0.08}, {"state": "the surface after the step", "is": "a minimum", "bonded_neighbours_Å": {"Al75": "O100 1.71, O90 1.75, O77 1.82, O67 1.90", "O100": "Al75 1.71, Al84 1.75"}, "bader_charges_e": {"Al75": 2.56, "O100": -1.68}, "gap_eV": {"r²SCAN+rVV10": 4.28, "HSE06-D3(BJ)": 5.19}, "band_edges_from_the_vacuum_eV": {"r²SCAN+rVV10": {"highest_filled": -6.95, "lowest_empty": -2.67}, "HSE06-D3(BJ)": {"highest_filled": -7.64, "lowest_empty": -2.46}}, "dipole_e_Å": -0.58, "other_bonds_since_the_reactants": "O67–Al75 formed, and Al54–O67, O74–Al83 and Al75–O79 parted"}, {"state": "the leaving gas", "is": "a molecule of SiC₅H₁₁OF₃", "lengths_Å": {"H101–O106": 0.96}, "bonded_neighbours_Å": {"H101": "O106 0.96", "O106": "H101 0.96, Si110 1.66"}, "bader_charges_e": {"H101": 0.59, "O106": -1.43}, "homo_lumo_gap_eV": {"r²SCAN+rVV10": 6.68, "HSE06-D3(BJ)": 7.07}}], "vibrations_at_its_top": {"method": "r²SCAN+rVV10, harmonic, with imaginary wavenumbers written as negative", "moving_atoms": "C5H11AlF3O2Si", "zero_point_energy_less_the_reactants_eV": -0.07, "wavenumbers_per_cm": [3107, 3100, 3099, 3090, 3088, 3066, 3025, 3017, 3016, 3012, 2139, 1468, 1458, 1451, 1445, 1442, 1437, 1384, 1344, 1284, 1278, 1259, 1217, 1200, 1121, 1095, 1036, 1015, 967, 909, 857, 851, 837, 789, 759, 752, 722, 687, 674, 666, 640, 612, 584, 545, 534, 516, 482, 404, 365, 329, 326, 287, 254, 216, 211, 203, 182, 163, 147, 128, 116, 105, 94, 68, 63, 53, 46, 43, -431]}, "positions_Å": {"the saddle": "Al75 8.94 2.43 15.66; O77 9.34 0.85 14.82; O79 10.62 2.89 14.40; Al84 8.06 -0.04 15.71; Al89 7.62 5.64 15.17; O90 8.65 4.15 15.38; O100 7.65 1.48 16.52; H101 8.76 1.73 17.44; O106 9.73 2.21 17.35; Si110 10.51 3.03 18.60; C111 12.31 3.04 18.18; H112 12.51 3.51 17.21; H113 12.66 2.00 18.12; H114 12.90 3.55 18.94; C115 10.14 2.07 20.15; H116 10.54 2.58 21.03; H117 9.07 1.93 20.30; H118 10.60 1.08 20.11; F119 7.95 6.93 18.84; C120 7.34 5.74 18.73; F121 6.24 5.78 19.50; F122 6.86 5.66 17.44; C123 8.23 4.57 19.07; C124 9.69 4.71 18.62; H125 8.17 4.45 20.15; H126 7.73 3.70 18.63; H127 9.73 5.12 17.60; H128 10.21 5.42 19.27", "the surface after the step": "O67 7.55 2.80 13.41; Al75 8.33 2.46 15.11; O77 9.32 0.97 14.80; Al84 7.99 0.03 15.69; O90 8.72 4.16 15.25; O100 7.29 1.56 16.14"}}], "rates": {"about": "Rates are by transition-state theory, from each named method's energies on r²SCAN+rVV10's structures, with a value for each temperature. The spread is the range of the methods' logarithms. rev-vdW-DF2 and optB88-vdW are close kin, so their agreement shows little. Gases are ideal, with their translation, rigid rotation, symmetry number and spin. Calculated vibrations are r²SCAN+rVV10's harmonic ones, of the whole molecule and of the surface's light atoms that it engages. A small imaginary one counts as real, and any under 50 cm⁻¹ is raised to that. Every site is taken to cover 0.2 nm², to match the calculated one, to ignore its neighbours and to trap each molecule that strikes it while it's empty. Desorption follows from that by detailed balance. “At once” marks a constant over kT/h, about 10¹³ s⁻¹, where this theory fails and no spread is given. A reaction's rate is how fast an unreacted site is converted for good, if that were its only reaction. A layer's group that leaves as a molecule counts as lost only once it's in the gas. Tunnelling, other conformers and a weakly bound molecule's free gliding are left out, so the spread isn't the whole error. These are single steps on an ideal face, and not rates of growth.", "celsius": [150, 250, 350, 450], "reactions": [{"equation": "C₅H₁₀F₃OSi* + H* → C₅H₁₁F₃OSi", "vibrations": "calculated", "over_its_transition_state": {"log10_prefactor_per_second_at_250_C": 12.5, "arrhenius_activation_energy_eV_at_250_C": {"r²SCAN+rVV10": 1.23, "rev-vdW-DF2": 1.14, "optB88-vdW": 1.21, "HSE06-D3(BJ)": 1.23, "ωB97M-V": 1.32}, "log10_rate_constant_per_second": {"r²SCAN+rVV10": [-2.2, 0.6, 2.5, 3.9], "rev-vdW-DF2": [-1.1, 1.5, 3.3, 4.5], "optB88-vdW": [-1.9, 0.8, 2.7, 4.1], "HSE06-D3(BJ)": [-2.2, 0.6, 2.5, 3.9], "ωB97M-V": [-3.2, -0.2, 1.8, 3.3], "spread": [2.1, 1.7, 1.5, 1.2]}}, "log10_reverse_rate_constant_per_second": {"r²SCAN+rVV10": ["at once", "at once", 13.1, 13.0], "rev-vdW-DF2": ["at once", "at once", "at once", 13.2], "optB88-vdW": ["at once", "at once", 13.0, 13.0], "HSE06-D3(BJ)": ["at once", 13.0, 13.0, 12.9], "ωB97M-V": [12.2, 12.3, 12.4, 12.5], "spread": [null, null, null, 0.7]}, "desorption_of_its_by_product": {"log10_prefactor_per_second_at_250_C": 19.6, "arrhenius_activation_energy_eV_at_250_C": {"r²SCAN+rVV10": 1.2, "rev-vdW-DF2": 1.15, "optB88-vdW": 1.47, "HSE06-D3(BJ)": 1.14, "ωB97M-V": 1.26}, "log10_rate_constant_per_second": {"r²SCAN+rVV10": [5.3, 8.0, 9.9, 11.2], "rev-vdW-DF2": [5.9, 8.5, 10.3, 11.5], "optB88-vdW": [2.1, 5.5, 7.7, 9.3], "HSE06-D3(BJ)": [6.0, 8.6, 10.4, 11.6], "ωB97M-V": [4.6, 7.5, 9.4, 10.8], "spread": [3.9, 3.1, 2.7, 2.3]}}, "log10_rate_per_site_per_second": {"r²SCAN+rVV10": [-10.1, -4.5, -0.7, 2.0], "rev-vdW-DF2": [-8.6, -3.3, 0.3, 2.9], "optB88-vdW": [-12.9, -6.8, -2.6, 0.4], "HSE06-D3(BJ)": [-9.2, -3.7, -0.1, 2.6], "ωB97M-V": [-10.8, -5.1, -1.2, 1.6], "spread": [4.3, 3.5, 2.9, 2.5]}}]}, "run_times": ["r²SCAN+rVV10 relaxation, with the learned potential PET-MAD choosing the steps, 2 runs (126 to 147 atoms): 70 to 476 s each on 16 vCPUs (Intel Xeon).", "r²SCAN+rVV10 single point, with a search for lower electronic states, 6 runs (126 to 147 atoms): 63 to 267 s each on 16 vCPUs (AMD EPYC, Intel Xeon).", "search for the step's paths with the learned potential PET-MAD and D3(BJ) (147 atoms): 2,826 s on 32 vCPUs (AMD EPYC).", "r²SCAN+rVV10 search for saddles and their ends in the DFT code, with the learned potential PET-MAD choosing the steps (147 atoms): 1,469 s on 16 vCPUs (Intel Xeon).", "r²SCAN+rVV10 relaxation of a molecule in the DFT code, with the learned potential PET-MAD choosing the steps (21 atoms): 46 s on 8 vCPUs (AMD EPYC).", "r²SCAN+rVV10 single point of a molecule in the DFT code, with a search for lower electronic states (21 atoms): 44 s on 8 vCPUs (AMD EPYC).", "rev-vdW-DF2 single point of a molecule in the DFT code, with a search for lower electronic states (21 atoms): 151 s on 8 vCPUs (Intel Xeon).", "optB88-vdW single point of a molecule in the DFT code, with a search for lower electronic states (21 atoms): 141 s on 8 vCPUs (Intel Xeon).", "HSE06-D3(BJ) single point of a molecule in the DFT code, with a search for lower electronic states (21 atoms): 33 s on 16 vCPUs (AMD EPYC).", "ωB97M-V single point of a molecule in the DFT code, with a search for lower electronic states (21 atoms): 70 s on 16 vCPUs (AMD EPYC).", "rev-vdW-DF2 single point, with a search for lower electronic states (147 atoms): 60 s on 16 vCPUs (AMD EPYC).", "optB88-vdW single point, with a search for lower electronic states (147 atoms): 62 s on 16 vCPUs (AMD EPYC).", "HSE06-D3(BJ) single point, with a search for lower electronic states (147 atoms): 583 s on 16 vCPUs (Intel Xeon).", "ωB97M-V single point, with a search for lower electronic states (147 atoms): 1,355 s on 16 vCPUs (Intel Xeon).", "rev-vdW-DF2 single points on 3 structures in the DFT code, with a search for lower electronic states (147 atoms): 304 s on 16 vCPUs (Intel Xeon).", "optB88-vdW single points on 3 structures in the DFT code, with a search for lower electronic states (147 atoms): 173 s on 16 vCPUs (AMD EPYC).", "HSE06-D3(BJ) single points on 3 structures in the DFT code, with a search for lower electronic states (147 atoms): 730 s on 16 vCPUs (AMD EPYC).", "ωB97M-V single points on 3 structures in the DFT code, with a search for lower electronic states (147 atoms): 2,907 s on 16 vCPUs (Intel Xeon).", "r²SCAN+rVV10 force constants by finite differences in the DFT code, 9 runs (126 to 147 atoms): 226 to 2,093 s each on 16 vCPUs (AMD EPYC, Intel Xeon).", "r²SCAN+rVV10 force constants by finite differences in the DFT code (21 atoms): 2,379 s on 8 vCPUs (Intel Xeon)."]}